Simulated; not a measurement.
{"material": "amorphous Sn₅₆In₄₄ oxide", "family": "amorphous oxide semiconductors", "design": {"base": "In", "second": "Sn", "second_percent": 56, "third": null, "third_percent": 0, "fourth": null, "fourth_percent": 0}, "nominal_atomic_percent": {"In": 15.83, "O": 64.03, "Sn": 20.14}, "method": "One cell of this glass, which learned potentials quenched from the melt and DFT then relaxed. One cell's values scatter about the glass's. Springs kept the hot anions from pairing. So fast a quench leaves more disorder than a real glass has, and the composition may really crystallise or unmix. VASP then calculated the cells in r²SCAN+rVV10 at one k-point, without spin. A cell counts as relaxed if no force is over 0.15 eV/Å. A learned potential proposes how the ions follow a strain or a field, and directions in which it slides are pinned. That can leave one cell's modulus a fifth too high. The moduli are Voigt's averages, an upper bound. Neighbours are counted within 1.32 times the cation's usual distance to its three nearest anions, and their means are over the cations. The mean bond length averages each kind of bond's median. The formation energy is from the elements' crystals and molecules, whose runs had their own cutoff and k-meshes, with no correction. The electrons' responses are plain r²SCAN's. ε∞ is from our DFT code, by perturbation theory on a 3×3×3 mesh, with the cells as VASP had relaxed them. The ions' part of κ is VASP's, with Born charges from a finite field at one k-point. The spectrum is VASP's, of independent electrons on a 3×3×3 mesh, with the empty bands raised by HSE06's shift. Tauc's line is fitted where α is 30,000 to 200,000 per cm, and no gap is given where it ends well below the cells' lowest transitions. The index is at 633 nm, from our DFT code's ε∞, with that spectrum's dispersion.", "check_against_measurements": {"summary": "Against measurements on dense films and bulk glasses of oxides and oxynitrides, this method's mean error, and its root-mean-square error in a change, were: density 1% low and 5% (45 cases); Young's modulus 18% low and 21% (29 cases); index 1% high and 3% (34 cases); dielectric constant κ 3% low and 37% (76 cases); Tauc gap 13% low and 23% (31 cases, and 1 with no value). Over amorphous materials of all sorts, they were 1% high and 2% for 50 bond lengths, and 1% high and 13% for 53 coordination numbers. No formation energy or thermal conductivity was compared. Those cases had ε∞ from VASP's finite field at one k-point, so the index and κ with our DFT code's ε∞ haven't been compared with measurements.", "properties": {"density": {"bar": "met", "least_change_taken_as_resolved": "12%"}, "Young's modulus": {"bar": "missed, with an error in a change of 21% (23% among films), against a bar of 11% and 64% for predicting no change", "least_change_taken_as_resolved": "26%"}, "refractive index": {"bar": "missed, with an error in a change of 4.1% among films, against a bar of 3.5% and 19% for predicting no change", "least_change_taken_as_resolved": "7%"}, "dielectric constant κ": {"bar": "missed, with an error in a change of 37% (45% among films), against a bar of 15% and 90% for predicting no change", "least_change_taken_as_resolved": "57%"}, "mean bond length": {"bar": "missed, with an error in a change of 2.7% among films, against a bar of 2% and 22% for predicting no change", "least_change_taken_as_resolved": "4%"}, "mean coordination number": {"bar": "missed, with an error in a change of 13% (15% among films), against a bar of 10% and 69% for predicting no change", "least_change_taken_as_resolved": "17%"}}}, "atoms_in_the_cell": {"In": 16, "O": 64, "Sn": 20}, "density_g_per_cm3": 6.767, "youngs_modulus_gpa": 129.924, "mean_coordination": 5.944, "mean_bond_length_angstrom": 2.121, "formation_energy_ev_per_atom": -1.794, "static_dielectric_constant": 15.97, "refractive_index": 2.138, "bulk_modulus_gpa": 131.435, "shear_modulus_gpa": 48.652, "electronic_dielectric_constant": 4.332, "hse06_gap_between_levels_at_gamma_ev": 2.298, "failures": [], "structure_from_the_learned_potential": {"cubic_cell_side_angstrom": 10.9, "positions_angstrom": {"In": [[1.211, 7.583, 8.374], [3.195, 0.807, 5.267], [7.561, 8.071, 7.175], [2.734, 9.076, 2.071], [4.919, 3.684, 0.478], [1.366, 5.629, 0.671], [0.254, 2.505, 0.529], [10.687, 4.428, 8.519], [7.51, 4.071, 6.758], [4.809, 1.916, 8.032], [2.564, 3.288, 3.017], [6.526, 9.921, 10.061], [9.741, 3.985, 3.118], [4.032, 5.582, 6.095], [5.155, 9.005, 4.379], [10.37, 10.114, 10.766]], "O": [[6.35, 9.738, 7.721], [0.202, 0.967, 6.598], [0.62, 4.064, 2.048], [10.367, 10.845, 8.772], [2.0, 2.46, 4.823], [9.393, 8.427, 6.269], [4.52, 2.329, 3.731], [5.286, 7.034, 7.613], [9.769, 10.088, 3.808], [9.547, 2.763, 9.643], [1.399, 10.437, 4.592], [2.787, 7.111, 1.391], [8.189, 6.003, 6.123], [4.759, 0.129, 9.298], [6.468, 10.684, 4.132], [1.375, 3.732, 7.426], [10.698, 6.286, 7.474], [6.61, 10.804, 1.118], [6.9, 2.019, 2.539], [9.035, 3.252, 1.189], [7.851, 4.716, 3.464], [8.593, 0.16, 6.588], [9.522, 3.148, 7.075], [7.801, 7.86, 9.274], [2.832, 1.07, 7.386], [9.93, 0.8, 1.24], [4.603, 5.189, 9.99], [7.347, 2.674, 5.162], [3.302, 7.986, 3.824], [5.525, 4.693, 2.224], [8.181, 0.354, 9.992], [6.626, 8.019, 5.351], [0.906, 9.276, 6.874], [3.27, 5.122, 4.151], [1.622, 1.525, 1.971], [3.118, 4.534, 1.414], [7.27, 4.91, 8.678], [0.499, 7.697, 4.421], [10.646, 4.692, 4.929], [3.827, 9.444, 6.122], [5.038, 1.171, 6.151], [10.286, 2.067, 4.053], [0.705, 9.607, 1.889], [4.309, 1.83, 1.197], [5.202, 8.29, 9.934], [2.537, 6.973, 6.627], [10.755, 8.255, 9.873], [6.767, 2.819, 10.701], [9.811, 5.394, 10.123], [4.185, 4.013, 7.444], [2.583, 9.246, 8.793], [8.995, 8.846, 1.053], [9.01, 7.093, 3.803], [7.404, 6.031, 0.209], [7.039, 2.013, 7.721], [3.873, 10.548, 3.52], [1.488, 0.605, 10.189], [1.996, 6.041, 9.493], [3.98, 10.124, 0.927], [3.736, 2.608, 9.721], [5.897, 4.998, 5.222], [1.224, 3.798, 10.17], [5.678, 7.262, 3.05], [10.558, 6.738, 1.406]], "Sn": [[6.903, 0.83, 5.795], [0.323, 2.884, 5.818], [10.18, 8.279, 2.702], [7.145, 6.44, 4.251], [2.851, 4.293, 8.925], [4.045, 6.097, 2.591], [8.944, 1.367, 8.29], [9.192, 7.218, 10.717], [0.282, 0.507, 3.046], [6.061, 6.473, 9.485], [1.402, 0.021, 8.161], [10.265, 10.157, 5.789], [7.927, 1.454, 0.894], [10.095, 6.563, 5.592], [5.309, 0.681, 2.541], [6.184, 3.517, 3.725], [4.471, 8.984, 8.067], [8.17, 4.229, 10.438], [3.414, 0.729, 10.705], [2.13, 8.491, 5.364]]}}, "structure_relaxed_by_dft": {"cubic_cell_side_angstrom": 10.871, "positions_angstrom": {"In": [[1.233, 7.575, 8.349], [3.179, 0.79, 5.262], [7.495, 8.057, 7.11], [2.726, 9.054, 2.052], [4.913, 3.658, 0.498], [1.349, 5.63, 0.671], [0.271, 2.5, 0.53], [10.655, 4.414, 8.494], [7.488, 4.026, 6.735], [4.801, 1.958, 8.026], [2.539, 3.275, 3.011], [6.515, 9.844, 10.238], [9.728, 3.982, 3.115], [3.978, 5.546, 6.043], [5.136, 8.954, 4.317], [10.398, 10.091, 10.768]], "O": [[6.313, 9.853, 7.368], [0.25, 0.954, 6.573], [0.629, 4.066, 2.046], [10.331, 10.838, 8.784], [2.001, 2.452, 4.826], [9.345, 8.403, 6.239], [4.479, 2.316, 3.687], [5.337, 7.104, 7.567], [9.726, 10.054, 3.795], [9.518, 2.752, 9.649], [1.394, 10.4, 4.559], [2.773, 7.09, 1.374], [8.155, 5.964, 6.104], [4.834, 0.108, 9.255], [6.406, 10.652, 4.175], [1.397, 3.72, 7.409], [10.698, 6.267, 7.45], [6.644, 10.735, 1.238], [6.908, 2.014, 2.559], [9.009, 3.268, 1.201], [7.833, 4.647, 3.501], [8.62, 0.209, 6.585], [9.501, 3.125, 7.08], [7.767, 7.922, 9.234], [2.862, 1.027, 7.411], [9.905, 0.807, 1.257], [4.606, 5.193, 9.982], [7.284, 2.568, 5.214], [3.295, 7.926, 3.813], [5.52, 4.648, 2.257], [8.116, 0.347, 10.0], [6.605, 7.968, 5.267], [0.893, 9.246, 6.857], [3.224, 5.101, 4.116], [1.632, 1.513, 1.97], [3.113, 4.499, 1.387], [7.249, 4.894, 8.656], [0.487, 7.671, 4.4], [10.629, 4.675, 4.927], [3.798, 9.465, 6.06], [4.981, 1.345, 6.097], [10.264, 2.063, 4.045], [0.693, 9.579, 1.871], [4.358, 1.757, 1.162], [5.198, 8.302, 9.86], [2.551, 6.971, 6.608], [10.743, 8.242, 9.843], [6.755, 2.811, 10.691], [9.781, 5.398, 10.091], [4.187, 4.045, 7.447], [2.599, 9.25, 8.764], [8.947, 8.848, 1.038], [8.978, 7.03, 3.763], [7.377, 6.054, 0.198], [7.0, 1.993, 7.774], [3.836, 10.499, 3.451], [1.484, 0.608, 10.182], [2.006, 6.047, 9.483], [3.985, 10.005, 0.832], [3.718, 2.599, 9.712], [5.853, 4.981, 5.208], [1.215, 3.798, 10.139], [5.67, 7.229, 2.963], [10.515, 6.734, 1.396]], "Sn": [[6.8, 0.687, 5.931], [0.325, 2.873, 5.815], [10.126, 8.256, 2.697], [7.112, 6.386, 4.198], [2.847, 4.297, 8.924], [4.032, 6.06, 2.558], [8.894, 1.359, 8.311], [9.163, 7.229, 10.662], [0.274, 0.507, 3.041], [6.043, 6.468, 9.429], [1.383, 0.025, 8.142], [10.226, 10.133, 5.777], [7.919, 1.459, 0.918], [10.056, 6.537, 5.582], [5.316, 0.69, 2.585], [6.167, 3.458, 3.778], [4.492, 9.084, 8.011], [8.144, 4.236, 10.428], [3.43, 0.685, 10.649], [2.116, 8.471, 5.335]]}}, "run_times": ["melt and quench on the learned potential PET-MAD-S 1.6, 6 runs (100 to 103 atoms): 2,362 to 6,273 s each on 16 vCPUs (AMD EPYC, Intel Xeon).", "r²SCAN response to a field in our DFT code, 4 runs (100 to 103 atoms): 27 to 35 s each on one H100."]}